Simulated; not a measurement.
{"formula": "La4As2O3S6", "space_group": "Iba2", "property": "band gap under pressure", "method": {"name": "r²SCAN, from cells of slightly less and more volume with the shape and atoms relaxed, at 0 K", "program": "dft", "known_error": "In our tests of r²SCAN on nine mostly stiff crystals without moments, the gap's dE/d ln V was on average 1.0 eV from the measured one and its dE/dP 7 meV per GPa, though a soft crystal's error per GPa can be many times that."}, "notes": ["The remaining notes are on the crystal's structure and ground state.", "The gap in r²SCAN is typically 20 to 30% too narrow, by our tests."], "structure": {"cell": {"a": 12.142, "b": 19.193, "c": 5.887}, "sites": [["La", "8c", 0.101, 0.0745, 0.0004], ["La", "8c", 0.1082, 0.2212, 0.5], ["As", "8c", 0.1259, 0.3939, 0.1117], ["O", "4a", 0, 0, 0.2569], ["O", "8c", 0.0004, 0.1559, 0.7553], ["S", "8c", 0.1325, 0.2784, 0.0021], ["S", "8c", 0.1605, 0.3757, 0.48], ["S", "8c", 0.202, 0.0758, 0.4996]], "relaxed_in": "r²SCAN", "starting_structure": "a calculated one from the Materials Project"}, "values": {"gap_slope_with_pressure_meV_per_GPa": -23.9, "gap_slope_with_log_volume_eV": 1.09, "least_direct_gap_slope_with_log_volume_eV": 1.03, "hydrostatic_bulk_modulus_GPa": 45.6}, "ground_state": {"method": "r²SCAN", "program": "dft", "energy_above_hull_meV_per_atom": 0, "band_gap_eV": 2.15, "magnetic_order": "none"}, "notes_on_the_results": {"notes": ["With 2% less and more volume (steps of 0.02 in ln V), and the shape and atoms relaxed, the pressure changes by +0.94 and −0.88 GPa, which is a bulk modulus of 45.6 GPa. Each 1% of volume changes a by 0.21%, b by 0.52% and c by 0.27%.", "The r²SCAN gap changes by −22 meV when squeezed and by +22 meV when stretched, so dE/d ln V is 1.09 eV and dE/dP is −23.9 meV per GPa.", "The least direct gap changes by −22 meV when squeezed and by +19 meV when stretched, so its dE/d ln V is 1.03 eV and its dE/dP is −22.5 meV per GPa."]}, "run_times": {"this_property": ["r²SCAN relaxation in a fixed cell, 8 runs (30 atoms, 81 k-points): from 72 s (3 steps) to 2.5 min (6 steps) on 16 vCPUs (Intel Xeon), summing to 14 min.", "r²SCAN single point with band energies, 3 runs (30 atoms, 16 k-points, bands at 42 k-points): 73 to 82 s each on 16 vCPUs (Intel Xeon), summing to 3.8 min.", "Together these used 4.7 vCPU-hours."]}}